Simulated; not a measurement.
{"formula": "MgNiSn", "space_group": "F-43m", "property": "orbital make-up of the electronic states", "method": {"name": "r²SCAN, with Löwdin's projections of the states", "program": "our DFT code", "known_error": "In our tests on 61 crystals, our DFT code and VASP agreed within 0.05 eV on a centre and 1 point on a share nine times in ten, but another choice of orbitals often changes a share by 10 to 60% of itself, and typically moves a centre by 0.1 eV, or by 0.3 for an early metal's d and 0.7 for a metal's p."}, "notes": ["Our DFT code projects the states on free atoms' orbitals, made orthogonal by Löwdin's method, and our own script averages over energy, so counts and shares are approximate.", "A shell's centre is the mean energy of the middle 80% of its filled states, over all its element's atoms, and its marks are the means around their 10% and 90% points. Its count includes its share of the bonds, so a formally empty shell has one too.", "Energies are from the Fermi level, and states are counted down to −12 eV, or −17 for Sn 5s and Sn 5p. A shell may have gaps between its marks, so its centre is a mean and needn't be a level. Weight in a distant band can pull a mark far out, and the centre too.", "Densities of states are of both spins, and are converged to about 5%, except beside narrow peaks and in dips. Those at the Fermi level are averaged over about 0.1 eV, so beside a steep edge they take in its tail.", "The rest of the states lies in shells that aren't named, such as most elements' outer s, or in no orbital, as between the atoms. Most metals' empty p shells aren't projected on, so their neighbours' counts and shares take in part of that weight.", "These states are calculated without spin–orbit coupling, which would split Sn 5p."], "caution": "The crystal's structure or ground state is in some doubt; see the notes after the results.", "structure": {"cell": {"a": 6.065}, "sites": [["Mg", "4a", 0, 0, 0], ["Ni", "4c", 0.25, 0.25, 0.25], ["Sn", "4b", 0.5, 0.5, 0.5]], "relaxed_in": "r²SCAN", "starting_structure": "a calculated one from the Open Quantum Materials Database"}, "values": {"filled_shells": {"Ni 3d": {"electrons_per_atom": 9.0, "centre_eV": -1.69, "lower_mark_eV": -2.6, "upper_mark_eV": -0.9}, "Sn 5s": {"electrons_per_atom": 1.6, "centre_eV": -7.51, "lower_mark_eV": -9.0, "upper_mark_eV": -3.3}, "Sn 5p": {"electrons_per_atom": 3.4, "centre_eV": -2.77, "lower_mark_eV": -4.9, "upper_mark_eV": -0.5}}, "states_at_the_fermi_level_per_eV_per_atom": 0.5, "mean_states_per_eV_per_atom_in_ranges_from_the_fermi_level": {"−1.5 to 0 eV": 1.06, "−0.3 to 0 eV": 0.55, "0 to 0.3 eV": 0.47, "0 to 1.5 eV": 0.35}, "shares_at_the_fermi_level_percent": {"Sn 5p": 45, "Ni 3d": 36, "Sn 5s": 3, "the rest": 16}, "states_at_the_fermi_level_per_eV_per_atom_of_its_element": {"Ni 3d": 0.54, "Sn 5s": 0.051, "Sn 5p": 0.67}}, "ground_state": {"method": "r²SCAN", "program": "our DFT code", "energy_above_hull_meV_per_atom": 26, "magnetic_order": "none"}, "notes_on_the_results": {"notes": ["Within 1.5 eV of the Fermi level the density of states, per eV and atom and averaged over about 0.1 eV, is highest (4.89) at the lower end of that range. Within 1.5 eV of the Fermi level it is lowest (0.18) at the upper end of that range.", "The remaining notes are on the crystal's structure and ground state.", "The crystal lies 26 meV per atom above another structure of this formula, one from Alexandria in space group Pnma."]}, "run_times": {"this_property": ["Our DFT code, r²SCAN single point with density of states (3 atoms, 10×10×10 k-mesh, 19×19×19 k-mesh for the density of states): 27 s on 4 vCPUs (Intel Xeon)."]}}